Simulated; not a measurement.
{"series": "Re_Mo in monolayer MoS₂", "what_changes": "the biaxial strain", "about": "These values are gathered from the members' own records, and the series may have further members that aren't given here. A pair of members is compared in the methods that have both. The methods disagree on it if two put it in opposite orders, each by more than any stated margin, and it's otherwise too close to tell if one is within that margin. Signs are counted likewise. A percentage is null where the mean size is within the margin. Agreement between methods doesn't show that they're right.", "quantities": [{"quantity": "the neutral defect's formation energy, with every element from its own phase, in eV", "methods_and_checks": ["Plane-wave DFT, of single defects or pairs in free-standing monolayers, in cells of 72 to 252 sites at Γ, with no spin–orbit coupling. Each charge's lowest shape and spin was searched for, and charged cells are corrected to a lone defect. HSE06, r²SCAN+rVV10 and rev-vdW-DF2 are relaxed on their own lattices. The screened hybrid, whose exact exchange follows the sheet's screening, is a single point on HSE06's structure. X_Y is X on a site of Y, v a vacancy, ad an adatom and i an interstitial. The levels missed their lab check, by about 15% of the gap against 12 that were measured on substrates, and ordered those no better than chance. HSE06's type of doping was right in 24 of 26 cases. No formation energy was checked against a measurement."], "members": [{"member": "-2%", "note": "Its reservoir is a metal that HSE06 suits poorly.", "HSE06": 1.95, "r²SCAN+rVV10": 2.0, "rev-vdW-DF2": 1.94}, {"member": "0%", "note": "Its reservoir is a metal that HSE06 suits poorly. The defect overlaps its images, so this value depends on the cell's size. In r²SCAN+rVV10 it moves by +0.14 eV from Γ to the zone's boundary.", "HSE06": 1.9, "r²SCAN+rVV10": 1.94, "rev-vdW-DF2": 1.92}, {"member": "+2%", "note": "Its reservoir is a metal that HSE06 suits poorly. The defect overlaps its images, so this value depends on the cell's size. In r²SCAN+rVV10 it moves by +0.16 eV from Γ to the zone's boundary.", "HSE06": 1.76, "r²SCAN+rVV10": 1.79, "rev-vdW-DF2": 1.76}, {"member": "+4%", "note": "Its reservoir is a metal that HSE06 suits poorly. The defect overlaps its images, so this value depends on the cell's size. In r²SCAN+rVV10 it moves by +0.18 eV from Γ to the zone's boundary.", "HSE06": 1.59, "r²SCAN+rVV10": 1.65, "rev-vdW-DF2": 1.62}], "agreement": {"margin": 0.1, "all methods": {"on_each_member's_sign": {"agree": 4, "disagree": 0}, "on_each_pair's_order": {"agree": 5, "disagree": 0, "too_close_to_tell": 1}}, "r²SCAN+rVV10 against HSE06": {"on_each_member's_sign": {"agree": 4, "disagree": 0}, "on_each_pair's_order": {"agree": 5, "disagree": 0, "too_close_to_tell": 1}, "mean_difference": 0.045, "mean_absolute_difference_as_percent_of_the_mean_size": 2.5, "mean_absolute_difference_in_changes_between_members_as_percent_of_their_mean_size": 8.2}, "rev-vdW-DF2 against HSE06": {"on_each_member's_sign": {"agree": 4, "disagree": 0}, "on_each_pair's_order": {"agree": 5, "disagree": 0, "too_close_to_tell": 1}, "mean_difference": 0.01, "mean_absolute_difference_as_percent_of_the_mean_size": 0.8, "mean_absolute_difference_in_changes_between_members_as_percent_of_their_mean_size": 11.5}}}, {"quantity": "the (+1/0) level, in eV above the middle of each method's own gap", "methods_and_checks": ["Plane-wave DFT, of single defects or pairs in free-standing monolayers, in cells of 72 to 252 sites at Γ, with no spin–orbit coupling. Each charge's lowest shape and spin was searched for, and charged cells are corrected to a lone defect. HSE06, r²SCAN+rVV10 and rev-vdW-DF2 are relaxed on their own lattices. The screened hybrid, whose exact exchange follows the sheet's screening, is a single point on HSE06's structure. X_Y is X on a site of Y, v a vacancy, ad an adatom and i an interstitial. The levels missed their lab check, by about 15% of the gap against 12 that were measured on substrates, and ordered those no better than chance. HSE06's type of doping was right in 24 of 26 cases. No formation energy was checked against a measurement."], "members": [{"member": "-2%", "note": "HSE06's gap is 2.50 eV.", "HSE06": 0.41, "screened hybrid": 0.42, "r²SCAN+rVV10": 0.39, "rev-vdW-DF2": 0.38}, {"member": "0%", "note": "HSE06's gap is 2.22 eV. The defect overlaps its images, so this value depends on the cell's size. In r²SCAN+rVV10 it moves by +0.13 eV from Γ to the zone's boundary.", "HSE06": 0.44, "screened hybrid": 0.46, "r²SCAN+rVV10": 0.36, "rev-vdW-DF2": 0.36}, {"member": "+2%", "note": "HSE06's gap is 1.75 eV. The defect overlaps its images, so this value depends on the cell's size. In r²SCAN+rVV10 it moves by +0.16 eV from Γ to the zone's boundary.", "HSE06": 0.29, "screened hybrid": 0.29, "r²SCAN+rVV10": 0.15, "rev-vdW-DF2": 0.18}, {"member": "+4%", "note": "HSE06's gap is 1.29 eV. The defect overlaps its images, so this value depends on the cell's size. In r²SCAN+rVV10 it moves by +0.18 eV from Γ to the zone's boundary.", "HSE06": 0.09, "screened hybrid": 0.09, "r²SCAN+rVV10": -0.04, "rev-vdW-DF2": 0.0}], "agreement": {"margin": 0.1, "all methods": {"on_each_member's_sign": {"agree": 3, "disagree": 0, "too_close_to_tell": 1}, "on_each_pair's_order": {"agree": 5, "disagree": 0, "too_close_to_tell": 1}}, "screened hybrid against HSE06": {"on_each_member's_sign": {"agree": 3, "disagree": 0, "too_close_to_tell": 1}, "on_each_pair's_order": {"agree": 5, "disagree": 0, "too_close_to_tell": 1}, "mean_difference": 0.0075, "mean_absolute_difference_as_percent_of_the_mean_size": 2.4, "mean_absolute_difference_in_changes_between_members_as_percent_of_their_mean_size": 6.0}, "r²SCAN+rVV10 against HSE06": {"on_each_member's_sign": {"agree": 3, "disagree": 0, "too_close_to_tell": 1}, "on_each_pair's_order": {"agree": 5, "disagree": 0, "too_close_to_tell": 1}, "mean_difference": -0.0925, "mean_absolute_difference_as_percent_of_the_mean_size": 30.1, "mean_absolute_difference_in_changes_between_members_as_percent_of_their_mean_size": 35.0}, "rev-vdW-DF2 against HSE06": {"on_each_member's_sign": {"agree": 3, "disagree": 0, "too_close_to_tell": 1}, "on_each_pair's_order": {"agree": 5, "disagree": 0, "too_close_to_tell": 1}, "mean_difference": -0.0775, "mean_absolute_difference_as_percent_of_the_mean_size": 25.2, "mean_absolute_difference_in_changes_between_members_as_percent_of_their_mean_size": 21.4}}}, {"quantity": "the (0/-1) level, in eV above the middle of each method's own gap", "methods_and_checks": ["Plane-wave DFT, of single defects or pairs in free-standing monolayers, in cells of 72 to 252 sites at Γ, with no spin–orbit coupling. Each charge's lowest shape and spin was searched for, and charged cells are corrected to a lone defect. HSE06, r²SCAN+rVV10 and rev-vdW-DF2 are relaxed on their own lattices. The screened hybrid, whose exact exchange follows the sheet's screening, is a single point on HSE06's structure. X_Y is X on a site of Y, v a vacancy, ad an adatom and i an interstitial. The levels missed their lab check, by about 15% of the gap against 12 that were measured on substrates, and ordered those no better than chance. HSE06's type of doping was right in 24 of 26 cases. No formation energy was checked against a measurement."], "members": [{"member": "-2%", "note": "HSE06's gap is 2.50 eV.", "HSE06": 1.21, "screened hybrid": 1.22, "r²SCAN+rVV10": 1.16, "rev-vdW-DF2": 1.08}, {"member": "0%", "note": "HSE06's gap is 2.22 eV. At the charge -1 the carrier is lower when spread over the cell in r²SCAN+rVV10, where a higher state that holds it is counted.", "HSE06": 1.29, "screened hybrid": 1.31, "r²SCAN+rVV10": 1.22, "rev-vdW-DF2": 1.16}, {"member": "+2%", "note": "No such level was found in or near the gap."}, {"member": "+4%", "note": "No such level was found in or near the gap."}], "agreement": {"margin": 0.1, "all methods": {"on_each_member's_sign": {"agree": 2, "disagree": 0}, "on_each_pair's_order": {"agree": 0, "disagree": 0, "too_close_to_tell": 1}}, "screened hybrid against HSE06": {"on_each_member's_sign": {"agree": 2, "disagree": 0}, "on_each_pair's_order": {"agree": 0, "disagree": 0, "too_close_to_tell": 1}, "mean_difference": 0.015, "mean_absolute_difference_as_percent_of_the_mean_size": 1.2, "mean_absolute_difference_in_changes_between_members_as_percent_of_their_mean_size": null}, "r²SCAN+rVV10 against HSE06": {"on_each_member's_sign": {"agree": 2, "disagree": 0}, "on_each_pair's_order": {"agree": 0, "disagree": 0, "too_close_to_tell": 1}, "mean_difference": -0.06, "mean_absolute_difference_as_percent_of_the_mean_size": 4.8, "mean_absolute_difference_in_changes_between_members_as_percent_of_their_mean_size": null}, "rev-vdW-DF2 against HSE06": {"on_each_member's_sign": {"agree": 2, "disagree": 0}, "on_each_pair's_order": {"agree": 0, "disagree": 0, "too_close_to_tell": 1}, "mean_difference": -0.13, "mean_absolute_difference_as_percent_of_the_mean_size": 10.4, "mean_absolute_difference_in_changes_between_members_as_percent_of_their_mean_size": null}}}]}